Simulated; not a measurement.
{"subject": "Segregation of Ru in place of Si to the (112)[1-10] symmetric tilt boundary of MoSi2 (C11b)", "series": ["Guests in place of Si at the (112)[1-10] symmetric tilt boundary of MoSi2 (C11b), in which the guest changes", "Ru in place of Si at the grain boundaries of MoSi2 (C11b), in which the boundary changes"], "method": "Plane-wave PAW r²SCAN, at a cutoff of 450 eV, with no spin–orbit coupling, zero-point energy or entropy. The periodic cell has 168 sites and one guest for every 0.82 nm² of the boundary, 9.1 Å from its images. Its size is fixed, and its second boundary, whose atoms are held, is 14.1 Å away. The learned potential PET-MAD proposed forms at the boundary from 36 starts. r²SCAN relaxed 4 of those forms, mostly the likeliest to be lowest. The perfect crystal, in a cell of 81 sites, was searched likewise. Throughout, the perfect crystal included, the guest replaces one Si atom. It may prefer another sort of site, which isn't compared here. A guest beside a vacancy wasn't tried, and a large one may lie lower there. Relaxations ran to 0.015 eV/Å, looser than the program's default, on 5 k-points with a Gaussian smearing of 0.25 eV. Each energy is a single point on 24 k-points, at a smearing of 0.15 eV, with a search for lower electronic states, extrapolated to no smearing. In those the program solves a few k-points and interpolates to the rest, which isn't its default, and the search's trials take a coarser mesh. The other cells' meshes are about as dense. The other methods are such single points on r²SCAN's lowest structures, scaled to their own volume of MoSi2: PBEsol (360 eV, lengths × 0.9978) and RPBE (360 eV, lengths × 1.0101). Neighbours are an element's atoms up to 1.25 times as far as its nearest. A segregation energy is a form's energy less that of the guest's lowest form in the perfect crystal, so a negative one means that the boundary binds it. Whether the guest would dissolve or precipitate isn't tested.", "known_errors": "In our tests on 6 cases in conducting compounds, twice the area moved the lowest segregation energy by 0.03 eV on average (3% of the mean size, and at most 0.05 eV), and the change in the work of separation by 0.02 eV on average (2% of the mean size, and at most 0.03 eV). Harder searches on other potentials found a form over 0.05 eV lower, in the bulk or at the boundary, in 1 of 20 random cases, and on the faces in 1 of 20. The wider cells were of NiAl, RuAl and TiN, the searches were in those, ZrN and TaN, and neither had a silicide or an antisite. In MoSi2 and WSi2 a defect's energy can converge slowly with the cell's size. So a weak binding's sign may differ at a lower coverage. For Si sites at this twin the two cells' errors mostly cancel, so the perfect crystal's usual cell is kept. ", "lab_check": "Too few measurements could be compared to pass or fail our segregation energies in conducting compounds. Against the only one, a loosely measured free energy in NiAl, r²SCAN bound the guest too strongly, by 438% of the measured size.", "clean_boundary": {"method": "r²SCAN", "crystal": "C11b", "disorientation_deg": 60.05, "energy_J_m2": 1.623, "excess_volume_A": 0.39, "work_of_separation_J_m2": 3.45, "roomiest_hole_radius_A": 2.3, "roomiest_hole_radius_in_the_bulk_A": 1.73, "repeat_in_coincidence_cells": 1, "found_by": "A search of 1,605 trials on interatomic potentials, ranked by the learned PET-MAD, varied the grains' slide, the boundary's number of atoms and its repeat, at the crystal's composition. r²SCAN relaxed the lowest candidates, and this is the lowest of those that ended soundly, or the simplest that ties with it."}, "in_the_perfect_crystal": [{"form": "in place of Si", "r²SCAN": {"site_without_the_guest": {"neighbours": "9 Si at a mean 2.88 Å and 5 Mo at a mean 2.60 Å", "Voronoi_volume_A3": 13.4}, "guest_to_neighbours_A": {"Mo": [2.49, 2.73, 2.73, 2.73, 2.73], "Si": [2.53, 2.53, 2.53, 2.53, 2.71]}, "guest_Voronoi_volume_A3": 13.4, "largest_move_of_the_host_A": 0.06, "guest_Bader_charge_e": -0.48, "guest_Hirshfeld_moment_muB": 0.0}, "PBEsol": {"guest_Hirshfeld_moment_muB": 0.0}, "RPBE": {"guest_Hirshfeld_moment_muB": 0.0}}], "at_the_boundary": [{"form": "off its site, on the plane, with one Si site left empty 1.5 Å away", "such_places_per_nm2": 9.78, "r²SCAN": {"site_without_the_guest": {"neighbours": "4 Si at a mean 2.48 Å and 4 Mo at a mean 2.62 Å", "Voronoi_volume_A3": 13.9}, "guest_off_that_site_A": 1.52, "guest_to_neighbours_A": {"Si": [2.3, 2.61, 2.61, 2.61, 2.61], "Mo": [2.62, 2.62, 3.17, 3.17]}, "guest_Voronoi_volume_A3": 15.4, "largest_move_of_the_host_A": 1.7, "guest_Bader_charge_e": -0.61, "guest_Hirshfeld_moment_muB": 0.0, "segregation_energy_eV": -2.69}, "PBEsol": {"guest_Hirshfeld_moment_muB": 0.0}, "RPBE": {"guest_Hirshfeld_moment_muB": 0.0}}, {"form": "in place of Si, 2.8 Å from the plane", "such_places_per_nm2": 9.78, "r²SCAN": {"site_without_the_guest": {"neighbours": "9 Si at a mean 2.86 Å and 5 Mo at a mean 2.64 Å", "Voronoi_volume_A3": 13.7}, "guest_off_that_site_A": 0.42, "guest_to_neighbours_A": {"Si": [2.42, 2.55, 2.62, 2.62, 2.67, 2.67, 2.97], "Mo": [2.56, 2.7, 2.7, 2.79, 2.98]}, "guest_Voronoi_volume_A3": 13.6, "largest_move_of_the_host_A": 0.2, "guest_Bader_charge_e": -0.61, "guest_Hirshfeld_moment_muB": 0.48, "segregation_energy_eV": -1.19}}, {"form": "in place of Si, 1.3 Å from the plane (the roomiest site)", "such_places_per_nm2": 9.78, "r²SCAN": {"site_without_the_guest": {"neighbours": "5 Si at a mean 2.65 Å and 5 Mo at a mean 2.66 Å", "Voronoi_volume_A3": 14.5}, "guest_to_neighbours_A": {"Si": [2.5, 2.5, 2.59, 2.6, 2.79], "Mo": [2.54, 2.67, 2.73, 2.73, 2.91]}, "guest_Voronoi_volume_A3": 14.7, "largest_move_of_the_host_A": 0.15, "guest_Bader_charge_e": -0.57, "guest_Hirshfeld_moment_muB": 0.0, "segregation_energy_eV": -1.06}}, {"form": "in place of Si, 3.6 Å from the plane (the tightest site)", "such_places_per_nm2": 9.78, "r²SCAN": {"site_without_the_guest": {"neighbours": "5 Si at a mean 2.57 Å and 5 Mo at a mean 2.60 Å", "Voronoi_volume_A3": 13.0}, "guest_to_neighbours_A": {"Si": [2.36, 2.45, 2.57, 2.58, 2.68], "Mo": [2.56, 2.63, 2.68, 2.69, 2.83]}, "guest_Voronoi_volume_A3": 13.1, "largest_move_of_the_host_A": 0.1, "guest_Bader_charge_e": -0.58, "guest_Hirshfeld_moment_muB": 0.0, "segregation_energy_eV": -0.38}}], "lowest_form": {"segregation_energy_eV": {"r²SCAN": -2.69, "PBEsol": -2.56, "RPBE": -2.42}, "agreement": "The methods agree on the sign. In r²SCAN, PBEsol and RPBE the boundary binds the guest. They span 0.27 eV, or 10% of the largest."}, "cohesion": {"method": "The cell is parted at the weakest cut that was found for the clean boundary (others may be as weak) by 13 Å of vacuum, with a dipole correction, and relaxed. The change in the work of separation is the guest's energy on the faces less that in its lowest form at the boundary (Rice and Wang's measure), so a positive one strengthens it and a negative one embrittles it. This is ideal brittle parting, with no plasticity, and it matters only as far as the guest gathers there. r²SCAN relaxed 3 of the potential's forms on the faces.", "lab_check": "Too few measurements could be compared to pass or fail our changes to cohesion in conducting compounds. r²SCAN had the right sign for 0 of 2 guests that mechanical tests find to strengthen NiAl's boundaries, or for 2 of 2 with the guest left where the cut finds it. No other compound was checked.", "with_the_guest_in_its_lowest_form_on_or_just_under_either_face": {"form": "in place of Si, 0.8 Å beneath the outermost plane of a face that ends in Si, though open to the vacuum", "r²SCAN": {"site_without_the_guest": {"neighbours": "4 Si at a mean 2.50 Å and 4 Mo at a mean 2.61 Å", "Voronoi_volume_A3": 15.6}, "guest_off_that_site_A": 0.99, "guest_to_neighbours_A": {"Si": [2.38, 2.38, 2.56, 2.56], "Mo": [2.56, 2.95, 2.95]}, "largest_move_of_the_host_A": 0.33, "guest_Bader_charge_e": -0.62, "guest_Hirshfeld_moment_muB": 0.0, "change_in_work_function_eV": 0.04, "segregation_energy_eV": -2.65}, "PBEsol": {"guest_Hirshfeld_moment_muB": 0.0}, "RPBE": {"guest_Hirshfeld_moment_muB": 0.0}, "change_in_work_of_separation_eV_per_guest": {"r²SCAN": 0.04, "PBEsol": 0.12, "RPBE": 0.02}, "at_this_coverage": {"r²SCAN": {"J_m2": 0.01, "percent_of_the_clean_work": 0.2}}, "agreement": "In PBEsol it raises the work of separation of the boundary. In r²SCAN and RPBE the value is within 0.05 eV of zero. They span 0.10 eV, or 83% of the largest."}, "with_the_guest_left_where_that_cut_finds_it": "the same form"}, "structure": {"about": "The lowest form at the boundary, relaxed in r²SCAN, in Å, from the guest outwards. The boundary is normal to z.", "cell": [[9.056, 0.0, 0.0], [4.528, 9.035, 0.0], [0.0, 0.0, 28.2]], "atoms": "Ru 0.00 0.00 0.00; Si 0.00 -2.30 0.00; Si -2.19 0.19 1.40; Si -2.19 0.19 -1.40; Si 2.19 0.19 -1.40; Si 2.19 0.19 1.40; Mo 0.00 1.37 -2.24; Mo 0.00 1.37 2.24; Mo -2.38 -2.09 0.00; Mo 2.39 -2.09 0.00; Mo -2.20 2.44 0.00; Mo 2.21 2.44 0.00; Si 0.00 -0.96 -3.42; Si 0.00 -0.96 3.42; Si 0.00 3.51 1.14; Si 0.00 3.51 -1.14; Mo 0.00 -3.30 2.22; Mo 0.00 -3.30 -2.22; Si -2.24 -2.09 2.74; Si -2.24 -2.09 -2.74; Si 2.25 -2.09 -2.74; Si 2.25 -2.09 2.74; Si -2.26 2.42 2.77; Si -2.26 2.42 -2.77; Si 2.26 2.42 -2.77; Si 2.26 2.42 2.77; Mo -2.26 0.16 4.09; Mo -2.26 0.16 -4.09; Mo 2.26 0.16 -4.09; Mo 2.26 0.16 4.09; Si -4.53 -1.01 -1.15; Si -4.53 -1.01 1.15; Si 0.00 1.28 -4.77; Si 0.00 1.28 4.77; Si 0.00 3.54 -3.57; Si 0.00 3.54 3.57; Si -2.29 -4.30 1.36; Si -2.29 -4.30 -1.36; Si 2.30 -4.30 -1.36; Si 2.30 -4.30 1.36; Mo 4.53 1.28 -2.22; Mo 4.53 1.28 2.22; Si 0.00 -3.22 -4.77; Si 0.00 -3.22 4.77; Si 4.53 3.45 -1.13; Si 4.53 3.45 1.13; Si -4.53 -0.98 3.56; Si -4.53 -0.98 -3.56; Mo -4.53 -3.23 2.20; Mo -4.53 -3.23 -2.20; Mo 0.00 -0.96 -6.07; Mo 0.00 -0.96 6.07; Si -2.26 -2.08 5.40; Si -2.26 -2.08 -5.40; Si 2.26 -2.08 -5.40; Si 2.26 -2.08 5.40; Si -2.26 2.44 -5.42; Si -2.26 2.44 5.42; Si 2.27 2.44 -5.42; Si 2.27 2.44 5.42; Mo -2.26 -4.34 4.10; Mo -2.26 -4.34 -4.10; Mo 2.27 -4.34 -4.10; Mo 2.27 -4.34 4.10; Si 4.53 1.29 -4.74; Si 4.53 1.29 4.74; Si 4.53 3.56 -3.54; Si 4.53 3.56 3.54; Mo 0.00 3.56 -6.11; Mo 0.00 3.56 6.11; Si -2.26 0.16 -6.71; Si -2.26 0.16 6.71; Si 2.27 0.16 -6.71; Si 2.27 0.16 6.71; Si -4.52 -3.23 4.75; Si -4.53 -3.23 -4.75; Si 0.00 1.31 -7.40; Si 0.00 1.31 7.40; Mo -4.52 -0.96 6.09; Mo -4.53 -0.96 -6.09; Si 0.00 -3.21 -7.40; Si 0.00 -3.21 7.40; Si -2.26 -4.35 6.70; Si -2.26 -4.35 -6.70; Si 2.27 -4.35 -6.70; Si 2.27 -4.35 6.70; Mo 4.53 3.55 -6.09; Mo 4.53 3.55 6.09; Mo -2.26 -2.09 8.01; Mo -2.26 -2.09 -8.01; Mo 2.27 -2.09 -8.01; Mo 2.27 -2.09 8.01; Mo -2.26 2.43 -8.02; Mo -2.26 2.43 8.02; Mo 2.27 2.43 -8.02; Mo 2.27 2.43 8.02; Si 0.00 -0.97 -8.68; Si 0.00 -0.97 8.68; Si 4.53 1.30 -7.40; Si 4.53 1.30 7.40; Si -4.52 -3.21 7.40; Si -4.52 -3.21 -7.40; Si 0.00 3.55 -8.69; Si 0.00 3.55 8.69; Si -2.26 0.18 9.36; Si -2.26 0.18 -9.36; Si 2.27 0.18 -9.36; Si 2.27 0.18 9.36; Si -4.52 -0.97 -8.69; Si -4.52 -0.97 8.69; Mo 0.00 1.30 -10.01; Mo 0.00 1.30 10.01; Si 4.53 3.54 -8.69; Si 4.53 3.54 8.69; Mo 0.00 -3.22 -10.01; Mo 0.00 -3.22 10.01; Si -2.26 -4.34 9.36; Si -2.26 -4.34 -9.36; Si 2.27 -4.34 -9.36; Si 2.27 -4.34 9.36; Si -2.26 -2.08 -10.54; Si -2.26 -2.08 10.54; Si 2.27 -2.08 -10.54; Si 2.27 -2.08 10.54; Si -2.26 2.43 -10.55; Si -2.26 2.43 10.55; Si 2.27 2.43 -10.55; Si 2.27 2.43 10.55; Mo 4.53 1.30 -10.01; Mo 4.53 1.30 10.01; Si 0.00 -0.96 11.35; Si 0.00 -0.96 -11.35; Mo -4.52 -3.22 -10.01; Mo -4.52 -3.22 10.01; Si 0.00 3.55 -11.35; Si 0.00 3.55 11.35; Mo -2.26 0.17 -11.90; Mo -2.26 0.17 11.90; Mo 2.27 0.17 -11.90; Mo 2.27 0.17 11.90; Si -4.52 -0.96 11.35; Si -4.52 -0.96 -11.35; Si 4.53 3.55 -11.35; Si 4.53 3.55 11.35; Si 0.00 1.21 -12.76; Si 0.00 1.21 12.76; Mo -2.26 -4.35 11.90; Mo -2.26 -4.35 -11.90; Mo 2.27 -4.35 -11.90; Mo 2.27 -4.35 11.90; Si 0.00 -3.31 -12.76; Si 0.00 -3.31 12.76; Si -2.26 -2.03 -12.97; Si -2.26 -2.03 12.97; Si 2.27 -2.03 -12.97; Si 2.27 -2.03 12.97; Si -2.26 2.49 -12.97; Si -2.26 2.49 12.97; Si 2.27 2.49 -12.97; Si 2.27 2.49 12.97; Si 4.53 1.21 -12.76; Si 4.53 1.21 12.76; Si -4.52 -3.31 -12.76; Si -4.52 -3.31 12.76; Mo 0.00 -1.01 -14.10; Mo 0.00 3.51 -14.10; Mo -4.52 -1.01 -14.10; Mo 4.53 3.51 -14.10"}, "run_times": ["relaxations with the learned potential PET-MAD, which propose the guest's sites, 3 runs (81 to 168 atoms): 88 to 310 s each on 16 vCPUs (AMD EPYC).", "r²SCAN relaxation, 13 runs (81 to 168 atoms): 65 to 945 s each on 8 vCPUs (AMD EPYC, Intel Xeon).", "r²SCAN single point, with a search for lower electronic states, in the DFT code, 2 runs (81 atoms): 302 to 459 s each on 8 vCPUs (AMD EPYC).", "PBEsol stresses of the perfect crystal, for its lattice, in the DFT code (3 atoms): 20 s on 16 vCPUs (AMD EPYC).", "PBEsol single point, with a search for lower electronic states, in the DFT code, 2 runs (81 atoms): 138 to 150 s each on 8 vCPUs (AMD EPYC).", "RPBE stresses of the perfect crystal, for its lattice, in the DFT code (3 atoms): 19 s on 16 vCPUs (AMD EPYC).", "RPBE single point, with a search for lower electronic states, in the DFT code, 2 runs (81 atoms): 116 to 152 s each on 8 vCPUs (AMD EPYC).", "r²SCAN single point, with a search for lower electronic states, in the DFT code, 4 runs (168 atoms): 46 to 59 s each on one H200.", "r²SCAN single point, with a search for lower electronic states, in the DFT code, 3 runs (168 atoms): 52 to 77 s each on one H100.", "PBEsol single point, with a search for lower electronic states, in the DFT code, 2 runs (168 atoms): 28 to 29 s each on one H200.", "PBEsol single point, with a search for lower electronic states, in the DFT code, 2 runs (168 atoms): 26 to 32 s each on one H100.", "RPBE single point, with a search for lower electronic states, in the DFT code, 3 runs (168 atoms): 23 to 30 s each on one H200.", "RPBE single point, with a search for lower electronic states, in the DFT code (168 atoms): 33 s on one H100."]}